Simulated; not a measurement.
{"formula": "W6AlSi", "space_group": "Pm-3", "property": "optical response and colour of a metal", "method": {"name": "r²SCAN", "program": "dft", "known_error": "In our tests on 21 metals, its reflectance near 633 nm missed the measured one by 4 percentage points in the median, but by 19 to 28 in copper, TiN and AuAl₂, and in an earlier test by 38 in VN."}, "notes": ["The spectrum is that of independent particles, without local fields or spin–orbit coupling. The free electrons' damping isn't calculated, but taken as 0.1 eV. The transitions between bands are smeared by 0.1 eV, and their lifetimes, which would smooth peaks and dips, are left out.", "A reflectance is a flat surface's at normal incidence, and the colour is that of its mirror reflection in daylight. They and ε are means over polarisations. The film is free-standing and has that mean ε, and the sunlight is AM1.5G. The sphere is far smaller than the wavelength, and a value for a range is a mean over photon energy.", "The lowest plasmon is taken as the first energy at which ε₁ rises through zero with an ε₂ under 2, or under 5 if that zero is sharp. The strongest peak of energy loss can lie far higher. Over 8 eV ε₁ often grazes zero, so the plasmon can be many eV wide, and another zero could have counted. Its energy hasn't been tested against measurement."], "structure": {"cell": {"a": 4.942}, "sites": [["W", "6f", 0.2507, 0, 0.5], ["Al", "1a", 0, 0, 0], ["Si", "1b", 0.5, 0.5, 0.5]], "relaxed_in": "r²SCAN", "starting_structure": "a guess, made by putting other elements into another crystal's structure, and relaxing or resizing it with learned potentials"}, "values": {"unscreened_plasma_energy_of_free_electrons_eV": 5.42, "lowest_plasmon_eV": 22.71, "interband_onset_eV": null, "reflectance_percent": {"450 nm": 57, "550 nm": 57, "633 nm": 55, "650 nm": 55}, "permittivity_at_633_nm": {"ε1": 12, "ε2": 28}, "interband_ε2": {"0.5 eV": 41, "0.75 eV": 45, "1 eV": 37, "1.25 eV": 20, "1.5 eV": 19, "2 eV": 27, "3 eV": 22, "5 eV": 16}, "colour_CIELAB": {"L*": 80, "a*": -2, "b*": -1, "C*": 2}, "sunlight_absorbed_by_an_opaque_piece_percent": 41, "daylight_through_a_10_nm_film_percent": 14, "absorption_of_a_small_sphere_in_water_um2_per_um3": {"400 to 700 nm": 8.6, "700 to 1350 nm": 4.7}, "mean_interband_ε2_from_800_to_2500_nm": 32}, "ground_state": {"method": "r²SCAN", "program": "dft", "energy_above_hull_meV_per_atom": 22, "magnetic_order": "none"}, "notes_on_the_results": {"notes": ["The mean ε₁ first rises through zero at 1.31 eV, but with an ε₂ of 19 that is too damped to count as a plasmon. The lowest zero that is sharp, or has little loss, is the plasmon at 22.71 eV.", "Up to 8 eV, the mean ε₂ of the transitions between bands has local peaks of 45 at 0.7 eV and 33 at 2.4 eV. It is already over 1 at 0.3 eV, the lowest energy that is looked at, so no onset is given. A clear window, in which it stays under 1 just above the plasmon, is looked for only where the plasmon lies under 5 eV.", "Between 0.5 and 5 eV, a small sphere of it in water absorbs with its most prominent peak at 1.32 eV, where its cross-section for each volume is 7.3 μm² per μm³ and ε is 0.88 + 18i. By 5 eV that cross-section has risen further, to 34. The sphere's plasmon needs ε₁ near −3.5 and a small ε₂."]}, "run_times": {"this_property": ["r²SCAN single point with independent-particle optics (8 atoms, 500 k-points, 116 bands, k·p interpolation between the k-points): 43 s on 4 vCPUs (AMD EPYC)."]}}